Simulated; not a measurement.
{"formula": "NbTeSeI2", "space_group": "C2/m", "property": "spin–orbit splittings at the band edges", "method": {"name": "r²SCAN with spin–orbit coupling", "program": "dft", "known_error": "In our tests on 11 semiconductors with no atom heavier than tellurium, r²SCAN's split-off energies were typically 5% under the measured ones (in Carrier and Wei, arXiv:cond-mat/0403409), while its gaps are usually too narrow, and its spin splittings have had only one test against measurement (Sakano et al., arXiv:1205.3005)."}, "notes": ["The bands, and so the gap, were made self-consistent with spin–orbit coupling, with no atom moved.", "The crystal has an inversion, which with time reversal keeps every level twofold, so no band's spins are split.", "Coordinates of k are in the reciprocal axes of the conventional cell."], "caution": "The crystal's structure or ground state is in some doubt; see the notes after the results.", "values": {"r²SCAN_gap_without_the_coupling_eV": 0.7, "r²SCAN_gap_with_the_coupling_eV": 0.69, "valence_top_at": "near k = (0, 0.58, 0.5)", "conduction_bottom_at": "Γ", "valence_spin_splitting_meV": 0, "valence_spin_splitting_coefficient_α_eV_Å": 0, "conduction_spin_splitting_meV": 0, "conduction_spin_splitting_coefficient_α_eV_Å": 0}, "structure": {"cell": {"a": 7.186, "b": 12.318, "c": 7.782, "beta": 112.98}, "sites": [["Nb", "4g", 0, 0.121, 0], ["Te", "4i", 0.166, 0, 0.3374], ["Se", "4i", 0.3262, 0, 0.1081], ["I", "8j", 0.2217, 0.2059, 0.7708]], "relaxed_in": "r²SCAN+rVV10", "starting_structure": "a calculated one, made by putting other elements into a structure from the Materials Project or the Crystallography Open Database and relaxing it with the learned potential PET-OMat"}, "ground_state": {"method": "r²SCAN+rVV10", "program": "dft", "energy_above_hull_meV_per_atom": 15, "magnetic_order": "none"}, "notes_on_the_results": {"notes": ["Without the coupling, neither edge is a threefold level that lies clear of the other bands, so no split-off energy is given.", "The remaining notes are on the crystal's structure and ground state.", "At its size, the gap in r²SCAN+rVV10 is typically 20 to 40% too narrow, by our tests, and can be under half the real one."]}, "run_times": {"this_property": ["r²SCAN single point, 2 runs (10 atoms): 18 s (32 k-points) and 35 s (135 k-points) on 4 vCPUs (Intel Xeon).", "r²SCAN single point with band energies (10 atoms, 84 k-points, bands at 130 k-points): 9 s on 16 vCPUs (AMD EPYC).", "r²SCAN single point with band energies (10 atoms, 84 k-points, bands at 24 k-points): 39 s on 4 vCPUs (Intel Xeon).", "r²SCAN+SOC single point with band energies (10 atoms, 60 k-points, with a search for the band edges over many further k-points): 31 s on 16 vCPUs (Intel Xeon).", "Together these used 17 vCPU-minutes."]}}